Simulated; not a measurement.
{"formula": "CoCr2O4", "space_group": "Fd-3m", "property": "dielectric response", "method": {"name": "PBEsol+U (U = 3.32 eV on Co and 2.8 eV on Cr) perturbation theory, at 0 K, in its magnetic order", "program": "dft", "known_error": "In our tests of PBEsol on magnetic insulators, nearly all with a U, the electronic permittivity was typically 17% above the measured one (17 crystals, whose mean errors ran from 5 to 40%), and the static one typically 15% off, mostly too high, and at worst by about 43% (19, many measured at room temperature)."}, "notes": ["The indices and the reflectance, at normal incidence, hold well below the gap and above the vibrations, and the polarisability is by Clausius and Mossotti's relation.", "Tensors have x along a and y in the plane of a and b, and a Born tensor is that of the atom at its site's listed position, with a row for each direction of the field.", "The listed frequencies are harmonic, at Γ and transverse, with each degenerate set given once. Stability away from Γ wasn't calculated.", "The remaining notes are on the crystal's structure and ground state.", "In our tests on oxides, the gap in r²SCAN with a U missed measured ones by 0.5 eV on average, and was about as often too wide as too narrow.", "r²SCAN+U can choose the wrong magnetic order, or give one to a crystal that really has none."], "caution": "Some of these results are doubtful; see the notes after them.", "structure": {"origin_choice": 2, "cell": {"a": 8.351}, "sites": [["Co", "8a", 0.125, 0.125, 0.125], ["Cr", "16d", 0.5, 0.5, 0.5], ["O", "32e", 0.2619, 0.2619, 0.2619]], "relaxed_in": "r²SCAN+U (U = 2.3 eV on Co and 1 eV on Cr)", "starting_structure": "a measured one from the Crystallography Open Database"}, "values": {"static_permittivity": 11.2, "electronic_permittivity": 6.08, "ionic_permittivity": 5.14, "refractive_index": 2.47, "principal_refractive_indices": [2.465, 2.465, 2.465], "birefringence": 0.0, "reflectance_below_the_gap": 0.179, "electronic_polarisability_Å3_per_formula_unit": 10.8, "static_permittivity_tensor": [[11.2, 0, 0], [0, 11.2, 0], [0, 0, 11.2]], "electronic_permittivity_tensor": [[6.08, 0, 0], [0, 6.08, 0], [0, 0, 6.08]], "born_charges_e": [{"site": "Co", "mean": 2.4}, {"site": "Cr", "mean": 3.1, "tensor": [[3.1, 0.49, 0.49], [0.49, 3.1, 0.49], [0.49, 0.49, 3.1]]}, {"site": "O", "mean": -2.15, "tensor": [[-2.15, -0.06, -0.06], [-0.06, -2.15, -0.06], [-0.06, -0.06, -2.15]]}], "infrared_active_frequencies_cm-1": [208, 387, 481, 583], "permittivity_that_each_adds": [0.67, 0.21, 3.53, 0.73], "other_optical_frequencies_cm-1": [192, 196, 323, 426, 450, 452, 478, 494, 499, 582, 635, 664], "highest_polar_longitudinal_frequency_cm-1": 672}, "measured": ["The measured highest Raman-active phonon that isn't an LO mode is 688 cm⁻¹, at 300 K, by Raman spectroscopy (Efthimiopoulos et al., Physical Review B, 2015).", "A measured frequency includes anharmonicity, which a harmonic one leaves out, and a mode that the measurement doesn't see can lie higher.", "Measured: highest zone-centre phonon 692 cm⁻¹ (spinel, single crystal, 10 K, Raman scattering).", "Measured: highest zone-centre phonon 687.6 cm⁻¹ (single crystal, 300 K, Raman)."], "ground_state": {"method": "r²SCAN+U", "program": "dft", "energy_above_hull_meV_per_atom": 0, "magnetic_order": "ferrimagnetic"}, "notes_on_the_results": {"notes": ["Perturbation theory here doesn't take r²SCAN+U with spin, so the crystal was relaxed again in PBEsol+U, with a U of 3.32 eV on Co and 2.8 eV on Cr. These results are for that crystal, and the structure that is given is the one from which it began. The new cell is 1.0% smaller, and its gap on the k-mesh is 2.21 eV.", "Of the 5.14 that the ions add to the mean permittivity, 3.53 comes from the vibration at 481 cm⁻¹ (kinetic energy 66% O and 34% Cr), 0.73 from that at 583 cm⁻¹ (80% O and 19% Cr) and 0.67 from that at 208 cm⁻¹ (60% Co, 27% Cr and 13% O). The polar vibrations' mean frequency, weighted by what each adds and taken over inverse squares, is 387 cm⁻¹.", "The lowest optical vibration's kinetic energy is 94% Co, and the highest one's 100% O.", "The structure's symmetry forbids piezoelectricity."]}, "run_times": {"this_property": ["PBEsol+U single point, 5 runs (14 atoms, spin-polarised): from 4 s (4×4×4 k-mesh, light settings) to 14 s (7×7×7 k-mesh) on 4 vCPUs (AMD EPYC), summing to 38 s.", "PBEsol+U search for the lowest filling of the orbitals, 2 runs (14 atoms, 16 k-points, spin-polarised, light settings): 3 to 12 s each on 4 vCPUs (AMD EPYC).", "PBEsol+U relaxation (14 atoms, 4×4×4 k-mesh, spin-polarised, 4 steps): 14 s on 4 vCPUs (AMD EPYC).", "PBEsol+U single point with band energies, 4 runs (14 atoms, 7×7×7 k-mesh, spin-polarised): from 14 s (bands at 21 k-points) to 17 s (bands at 34 k-points) on 4 vCPUs (AMD EPYC), summing to 60 s.", "PBEsol+U DFPT Γ-point phonons, permittivity and Born charges with their ground state (14 atoms, 5×5×5 k-mesh, spin-polarised): 1.8 min on 16 vCPUs (AMD EPYC).", "Together these used 37 vCPU-minutes."]}}